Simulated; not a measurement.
{"formula": "C20H12FeN8Pt", "space_group": "P-1", "property": "Seebeck coefficient against doping and temperature", "of": {"carriers": "electrons"}, "method": {"name": "Boltzmann equation at a constant relaxation time, on r²SCAN's bands with spin–orbit coupling and without rVV10", "program": "The DFT code and BoltzTraP2 26.3.1", "known_error": "In our only tests with gaps over 1 eV in r²SCAN, on three oxides and TiCoSb, whose gaps reach 2.2 eV, it fell short of all 14 measured coefficients, typically by a third. Our checks add no k-points between the lines that a note describes, so a value can occasionally be off by several times what they show, above all where many bands cross near an edge, as in a supercell."}, "notes": ["Each mass is that of one parabolic band with as many electrons and the same conductivity or Seebeck coefficient.", "The values without an axis are for grains of all orientations side by side. In so low a symmetry the axes are the conductivity's principal ones, which are found anew at each doping and temperature.", "While one sign of carrier conducts, the coefficient depends on how the relaxation time changes with energy, and not on its length. The second set of values has scattering in proportion to the density of states, which in doped crystals missed measurements by more, nearly always falling short, and sometimes had the wrong sign.", "The highest power factor is sought among the dopings of 10¹⁷ to 10²¹ per cm³ that give the coefficient the carriers' own sign, and leave the Fermi level within 0.5 eV of the gap.", "Doping only moves the Fermi level in the static crystal's bands, which is crude at 10²¹ per cm³. Phonon drag and polarons are left out, and whether the crystal can be so doped or so heated isn't calculated.", "The remaining notes are on the crystal's structure and ground state.", "The gap in r²SCAN+rVV10 is typically 20 to 30% too narrow, by our tests."], "caution": "Some of these results are doubtful; see the notes after them.", "values": {"net_doping_per_cm3": [1e+18, 1e+19, 1e+20, 1e+21], "seebeck_coefficient_microvolt_per_K": {"300 K": [-740, -542, -342, -128], "600 K": [-738, -539, -339, -123], "900 K": [-675, -547, -348, -137]}, "seebeck_coefficient_with_scattering_by_density_of_states_microvolt_per_K": {"300 K": [-760, -561, -362, -150], "600 K": [-751, -553, -353, -137], "900 K": [-608, -560, -362, -152]}, "seebeck_coefficient_by_axis_microvolt_per_K": {"best conducting": {"300 K": [-736, -537, -337, -123], "600 K": [-734, -536, -336, -119], "900 K": [-692, -538, -339, -125]}, "second": {"300 K": [-771, -573, -373, -158], "600 K": [-756, -558, -358, -141], "900 K": [-743, -579, -380, -176]}, "third": {"300 K": [-716, -518, -318, -106], "600 K": [-726, -527, -327, -112], "900 K": [-211, -536, -343, -135]}}, "conductivity_over_relaxation_time_1e18_per_ohm_m_s": {"300 K": [0.0012, 0.012, 0.11, 1.0], "600 K": [0.00074, 0.0074, 0.073, 0.62], "900 K": [0.00057, 0.0055, 0.054, 0.46]}, "conductivity_over_relaxation_time_by_axis_1e18_per_ohm_m_s": {"best conducting": {"300 K": [0.0027, 0.027, 0.27, 2.4], "600 K": [0.0017, 0.017, 0.17, 1.4], "900 K": [0.0013, 0.012, 0.12, 1.0]}, "second": {"300 K": [0.00055, 0.0055, 0.055, 0.55], "600 K": [0.00043, 0.0043, 0.042, 0.38], "900 K": [0.00036, 0.0035, 0.035, 0.31]}, "third": {"300 K": [0.00018, 0.0018, 0.017, 0.14], "600 K": [0.0001, 0.001, 0.0098, 0.079], "900 K": [9.7e-05, 0.00071, 0.0069, 0.057]}}, "undoped_seebeck_coefficient_microvolt_per_K": {"900 K": 830}, "undoped_seebeck_coefficient_with_scattering_by_density_of_states_microvolt_per_K": {"900 K": 882}, "undoped_seebeck_coefficient_by_axis_microvolt_per_K": {"best conducting": {"900 K": 834}, "second": {"900 K": 894}, "third": {"900 K": 95}}, "undoped_conductivity_over_relaxation_time_1e18_per_ohm_m_s": {"900 K": 0.00036}, "undoped_conductivity_over_relaxation_time_by_axis_1e18_per_ohm_m_s": {"best conducting": {"900 K": 0.00058}, "second": {"900 K": 0.00045}, "third": {"900 K": 4.3e-05}}, "undoped_carriers_of_each_sign_per_cm3": {"900 K": 6.2e+16}, "fermi_level_above_the_conduction_band_bottom_eV": {"300 K": [-0.19, -0.13, -0.07, 0.0], "600 K": [-0.4, -0.28, -0.16, -0.03], "900 K": [-0.62, -0.44, -0.26, -0.06]}, "conductivity_mass_in_electron_masses": {"300 K": [24, 24, 25, 28], "600 K": [38, 38, 39, 45], "900 K": [51, 52, 52, 62]}, "seebeck_mass_in_electron_masses": {"300 K": [6.8, 6.7, 6.6, 4.9], "600 K": [3.3, 3.3, 3.2, 2.3], "900 K": [2.4, 2.4, 2.3, 1.8]}, "highest_power_factor_over_relaxation_time_1e10_W_per_m_K2_s": {"300 K": 2.1, "600 K": 1.3, "900 K": 1.0}, "doping_at_that_power_factor_per_cm3": {"300 K": 5e+20, "600 K": 4e+20, "900 K": 5e+20}, "seebeck_coefficient_at_that_power_factor_microvolt_per_K": {"300 K": -200, "600 K": -204, "900 K": -207}, "gap_of_these_bands_eV": 1.6}, "structure": {"cell": {"a": 7.058, "b": 7.068, "c": 9.916, "alpha": 72.4, "beta": 74.95, "gamma": 89.86}, "sites": [["Fe", "1a", 0, 0, 0], ["Pt", "1e", 0.5, 0.5, 0], ["C", "2i", 0.0571, 0.2393, 0.4907], ["C", "2i", 0.0802, 0.6138, 0.7109], ["C", "2i", 0.0805, 0.3221, 0.3391], ["C", "2i", 0.1308, 0.7806, 0.4091], ["C", "2i", 0.1407, 0.8612, 0.2589], ["C", "2i", 0.213, 0.1738, 0.5536], ["C", "2i", 0.2677, 0.6332, 0.6109], ["C", "2i", 0.295, 0.7168, 0.4618], ["C", "2i", 0.3057, 0.6997, 0.9762], ["C", "2i", 0.3188, 0.3063, 0.9777], ["N", "2i", 0.0161, 0.0916, 0.7896], ["N", "2i", 0.188, 0.8145, 0.9733], ["N", "2i", 0.1968, 0.1073, 0.6946], ["N", "2i", 0.2033, 0.1929, 0.974], ["H", "2i", 0.0635, 0.5477, 0.8275], ["H", "2i", 0.2254, 0.3368, 0.2626], ["H", "2i", 0.2803, 0.8841, 0.176], ["H", "2i", 0.3602, 0.178, 0.4828], ["H", "2i", 0.3908, 0.5798, 0.6544], ["H", "2i", 0.439, 0.7348, 0.3838]], "relaxed_in": "r²SCAN+rVV10", "starting_structure": "a measured one from the Crystallography Open Database"}, "ground_state": {"method": "r²SCAN+rVV10", "program": "dft", "energy_above_hull_meV_per_atom": 250, "magnetic_order": "none"}, "notes_on_the_results": {"notes": ["The undoped crystal's own electrons and holes change the coefficient by 10 μV/K or more up to 10¹⁸ per cm³ at 900 K, and the second set's often at heavier doping and lower temperature too. Those values hang on the gap, and on giving electrons and holes the same relaxation time. r²SCAN usually makes a gap too narrow.", "The electrons are so heavy that they may hop rather than move in bands, which the calculation assumes.", "The bands have a gap of 1.60 eV, against a gap of 1.65 eV without spin–orbit coupling.", "Within 0.3 eV of their bottom, the conduction bands have minima at Γ (one valley).", "The sums count the calculated bands' states within 1.2 eV of the band edges, with BoltzTraP2's limit on the Fermi function's argument (fd._FD_XMAX) set to 60. For the second set, our script finds the mean squared velocity at each energy in bins of 0.005 meV, on up to eight randomly shifted k-meshes.", "BoltzTraP2 interpolated the bands from 482 k-points that symmetry leaves distinct, and misses further points near the edges by about 1 meV. The crystal's lattice planes lie up to 9.1 Å apart, so each k-point near a band edge was put on a line of 16 across the zone, at right angles to those planes. As a check, the sums were repeated with lines of half as many, and with a Fourier series that is smoother from one line to the next, each time with other random shifts. That changes the given tables of Seebeck coefficients and conductivities by 2% or less, with a coefficient's size taken as at least 86 μV/K and at most 500.", "The undoped values hang on the gap, and the coefficient above all on the assumption that electrons and holes have the same relaxation time. At 900 K they hold only for a perfect crystal, since a real one's defects can outnumber so few carriers. At 300 and 600 K so few carriers cross the gap that they aren't given."]}, "run_times": {"this_property": ["r²SCAN single point, 2 runs (42 atoms): 8 s (30 k-points) and 21 s (120 k-points) on 16 vCPUs (AMD EPYC).", "r²SCAN single point with band energies, 2 runs (42 atoms, 30 k-points): 15 s (bands at 23 k-points) and 20 s (bands at 106 k-points) on 16 vCPUs (AMD EPYC).", "r²SCAN+SOC single point with band energies, 2 runs (42 atoms, 30 k-points): 67 s (bands at 104 k-points) and 95 s (bands at 61 k-points) on 16 vCPUs (Intel Xeon).", "r²SCAN+SOC single point with band energies, 2 runs (42 atoms, 30 k-points): 3.9 min (bands at 176 k-points) and 5.8 min (bands at 175 k-points) on 16 vCPUs (Intel Xeon).", "BoltzTraP2, band interpolation and Boltzmann transport, 3 runs (42 atoms, 8 bands): from 9 s (242 irreducible k-points) to 12 s (482 irreducible k-points) on 4 vCPUs (AMD EPYC), summing to 33 s.", "BoltzTraP2, band interpolation and search for valleys (42 atoms, 8 bands, 137 irreducible k-points): 3 s on 4 vCPUs (AMD EPYC).", "Together these used 3.6 vCPU-hours."]}}